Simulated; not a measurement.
{"formula": "TiAuGa", "space_group": "Immm", "property": "relaxed structure and formation energy", "method": {"name": "r²SCAN", "program": "our DFT code", "known_error": "On alloys and other crystals with few anions or none in our tests, it missed measured formation enthalpies by 0.05 eV per atom and volumes by 1.5% on average. Its competing phases and elements may have used any of our builds. Put on one zero, their energies agreed within 0.13 meV per atom in nine of ten, but about one magnetic run in fifty ended in another state."}, "notes": ["A learned potential took the relaxation's first steps, and DFT finished it. No distortion of lower symmetry was looked for, except any that an order of spins or orbitals brings, so the crystal may be unstable against one.", "The values with spin–orbit coupling rest on a further run, with no atom moved and the spins started along c. All the others leave it out. In our tests on six compounds, our DFT code and VASP differed by 0.01 eV per atom on average in the coupling's effect on the formation energy.", "The hull is built from a list of measured and predicted phases of these elements, in the same method. Most of those were relaxed by a learned potential and then loosely by DFT, which in a few left the potential's cell as it was.", "In our tests the cohesive energies of 22 transition metals missed by 0.4 eV per atom on average, and a compound carries its elements' errors in proportion.", "The states at the Fermi level are averaged over about 0.1 eV.", "The formation energy is relative to ω-Ti (lower in r²SCAN than its usual form), fcc Au and α-Ga.", "r²SCAN can give a metal moments that are too large, or that the real one lacks, and can choose the wrong order."], "caution": "Some of these results are doubtful; see the notes after them.", "values": {"formation_energy_eV_per_atom": -0.459, "energy_above_hull_meV_per_atom": 31, "cohesive_energy_eV_per_atom": 4.11, "band_gap_eV": 0.0, "states_at_fermi_level_per_eV_per_atom": 0.45, "unenhanced_sommerfeld_coefficient_mJ_per_K2_per_mol_of_atoms": 1.06, "density_g_per_cm3": 10.64, "volume_Å3_per_atom": 16.36, "magnetic_order": "antiferromagnetic", "kind_of_order_is_decided_in_this_method": true, "net_moment_μB_per_formula_unit": 0.0, "formation_energy_with_spin_orbit_eV_per_atom": -0.485, "band_gap_with_spin_orbit_eV": 0.0, "states_at_fermi_level_with_spin_orbit_per_eV_per_atom": 0.45, "dimensions_of_bonding": 3, "is_polar": false, "nearest_neighbours_Å": {"Ga–Ga": 2.49, "Au–Ga": 2.53, "Ti–Ti": 2.86}, "neighbours": {"Ti": "2 Ti at 2.86 and 2.97 Å, 6 Au (2 at 2.92 and 4 at 2.94 Å) and 6 Ga (4 at 2.92 and 2 at 2.97 Å)", "Au": "4 Ga (2 at 2.53 and 2 at 2.92 Å), 1 Au at 2.68 Å and 6 Ti (2 at 2.92 and 4 at 2.94 Å)", "Ga": "1 Ga at 2.49 Å, 4 Au (2 at 2.53 and 2 at 2.92 Å) and 6 Ti (4 at 2.92 and 2 at 2.97 Å)"}, "lowest_mixture_of_other_formulas": [{"formula": "TiGa2", "space_group": "I4_1/amd", "share_of_atoms": 0.5, "formation_energy_eV_per_atom": -0.483, "structure_is_from": "the Materials Project"}, {"formula": "TiAu2", "space_group": "Cmcm", "share_of_atoms": 0.5, "formation_energy_eV_per_atom": -0.489, "structure_is_from": "our own calculations"}], "energy_above_that_mixture_meV_per_atom": 28}, "structure": {"cell": {"a": 4.372, "b": 5.833, "c": 7.697}, "sites": [["Ti", "4g", 0, 0.2547, 0], ["Au", "4i", 0, 0, 0.326], ["Ga", "4j", 0.5, 0, 0.1618]], "relaxed_in": "r²SCAN", "before_relaxation": {"source": "a calculated one from the Alexandria database", "space_group": "Immm", "cell": {"a": 4.428, "b": 5.72, "c": 7.847}, "sites": [["Ti", "4g", 0, 0.251, 0], ["Au", "4i", 0, 0, 0.3271], ["Ga", "4j", 0.5, 0, 0.1617]]}}, "notes_on_the_results": {"notes": ["The crystal lies 31 meV per atom above another structure of this formula, one from our own calculations in space group P6_3mc. That structure has a formation energy of −0.489 eV per atom and 16.7 Å³ per atom, and is listed with 6 atoms in its primitive cell. On its own mesh of k-points, that structure's gap is zero in r²SCAN.", "In its magnetic order, a distortion strains the crystal by up to 0.2% and shifts atoms by up to 0.01 Å, which is averaged out in the structure that is given."]}, "run_times": {"relaxation_and_ground_state": ["The learned potential PET-MAD, first guess at the structure, which DFT may not use (6 atoms): 9 s on 4 vCPUs (AMD EPYC).", "Our DFT code, r²SCAN single point, 7 runs: from 7 s (6 atoms, 360 k-points, light settings) to 51 s (12 atoms, 180 k-points, spin-polarised, light settings) on 4 vCPUs (Intel Xeon), summing to 3.1 min.", "Our DFT code, r²SCAN single point, 11 runs (spin-polarised): from 11 s (12 atoms, 180 k-points, light settings) to 46 s (12 atoms, 504 k-points) on 16 vCPUs, summing to 4.1 min.", "Our DFT code, r²SCAN relaxation, 3 runs (spin-polarised): from 22 s (6 atoms, 500 k-points, 5 steps) to 47 s (12 atoms, 504 k-points, 5 steps) on 16 vCPUs (Intel Xeon), summing to 97 s.", "Our DFT code, r²SCAN single point with band energies (12 atoms, 504 k-points, bands at 331 k-points, spin-polarised): 88 s on 16 vCPUs (Intel Xeon).", "Our DFT code, r²SCAN single point with density of states (12 atoms, 100 k-points, 800-point k-mesh for the density of states, spin-polarised): 27 s on 16 vCPUs (Intel Xeon).", "Our DFT code, r²SCAN+SOC single point with density of states (12 atoms, 100 k-points, 800-point k-mesh for the density of states): 83 s on 16 vCPUs (Intel Xeon).", "Together these used 2.6 vCPU-hours."]}}